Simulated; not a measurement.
{"material": "amorphous Zn₆₅In₃₅ oxide", "family": "amorphous oxide semiconductors", "design": {"base": "Zn", "second": "In", "second_percent": 35, "third": null, "third_percent": 0, "fourth": null, "fourth_percent": 0}, "nominal_atomic_percent": {"In": 16.09, "O": 54.02, "Zn": 29.89}, "method": "One cell of this glass, which learned potentials quenched from the melt and DFT then relaxed. One cell's values scatter about the glass's. Springs kept the hot anions from pairing. So fast a quench leaves more disorder than a real glass has, and the composition may really crystallise or unmix. VASP then calculated the cells in r²SCAN+rVV10 at one k-point, without spin. A cell counts as relaxed if no force is over 0.15 eV/Å. A learned potential proposes how the ions follow a strain or a field, and directions in which it slides are pinned. That can leave one cell's modulus a fifth too high. The moduli are Voigt's averages, an upper bound. Neighbours are counted within 1.32 times the cation's usual distance to its three nearest anions, and their means are over the cations. The mean bond length averages each kind of bond's median. The formation energy is from the elements' crystals and molecules, whose runs had their own cutoff and k-meshes, with no correction. The electrons' responses are plain r²SCAN's. The spectrum is of independent electrons on a finer mesh, with the empty bands raised by HSE06's shift. Tauc's line is fitted where α is 30,000 to 200,000 per cm, and no gap is given where it ends well below the cells' lowest transitions. The index is at 633 nm, from ε∞ in a finite field, with that spectrum's dispersion.", "check_against_measurements": {"summary": "Against measurements on dense films and bulk glasses of oxides and oxynitrides, this method's mean error, and its root-mean-square error in a change, were: density 1% low and 5% (45 cases); Young's modulus 18% low and 21% (29 cases); index 1% high and 3% (34 cases); dielectric constant κ 3% low and 37% (76 cases); Tauc gap 13% low and 23% (31 cases, and 1 with no value). Over amorphous materials of all sorts, they were 1% high and 2% for 50 bond lengths, and 1% high and 13% for 53 coordination numbers. No formation energy or thermal conductivity was compared.", "properties": {"density": {"bar": "met", "least_change_taken_as_resolved": "12%"}, "Young's modulus": {"bar": "missed, with an error in a change of 21% (23% among films), against a bar of 11% and 64% for predicting no change", "least_change_taken_as_resolved": "26%"}, "refractive index": {"bar": "missed, with an error in a change of 4.1% among films, against a bar of 3.5% and 19% for predicting no change", "least_change_taken_as_resolved": "7%"}, "dielectric constant κ": {"bar": "missed, with an error in a change of 37% (45% among films), against a bar of 15% and 90% for predicting no change", "least_change_taken_as_resolved": "57%"}, "mean bond length": {"bar": "missed, with an error in a change of 2.7% among films, against a bar of 2% and 22% for predicting no change", "least_change_taken_as_resolved": "4%"}, "mean coordination number": {"bar": "missed, with an error in a change of 13% (15% among films), against a bar of 10% and 69% for predicting no change", "least_change_taken_as_resolved": "17%"}}}, "atoms_in_the_cell": {"In": 16, "O": 54, "Zn": 30}, "density_g_per_cm3": 6.19, "youngs_modulus_gpa": 87.233, "mean_coordination": 4.587, "mean_bond_length_angstrom": 2.055, "formation_energy_ev_per_atom": -1.636, "bulk_modulus_gpa": 89.447, "shear_modulus_gpa": 32.612, "failures": [], "structure_from_the_learned_potential": {"cubic_cell_side_angstrom": 10.819, "positions_angstrom": {"In": [[4.143, 6.008, 5.621], [1.854, 3.239, 3.095], [7.682, 4.755, 0.969], [6.807, 8.851, 6.386], [9.86, 8.34, 1.355], [8.474, 3.028, 3.581], [7.127, 6.644, 3.759], [1.015, 8.495, 9.078], [2.346, 2.627, 10.293], [6.779, 9.689, 9.819], [2.784, 7.515, 0.523], [1.445, 7.954, 5.978], [8.268, 0.647, 1.279], [7.516, 3.22, 6.645], [9.012, 7.12, 9.384], [6.98, 0.33, 4.364]], "O": [[0.967, 1.788, 4.414], [9.257, 3.335, 5.47], [5.495, 10.353, 5.651], [9.319, 6.16, 0.44], [3.043, 7.639, 4.565], [6.746, 2.413, 4.758], [0.167, 6.295, 5.174], [0.446, 3.819, 10.182], [7.86, 9.632, 8.053], [3.229, 1.126, 6.588], [3.271, 5.865, 1.642], [3.543, 3.97, 9.347], [5.949, 3.587, 2.001], [3.998, 7.051, 9.594], [3.215, 10.335, 3.398], [1.153, 7.606, 2.042], [2.214, 9.44, 10.674], [8.342, 5.05, 3.147], [5.181, 7.533, 6.769], [0.097, 10.14, 2.024], [3.718, 2.273, 3.492], [2.315, 9.126, 7.578], [2.522, 6.189, 6.995], [9.064, 5.559, 8.046], [8.848, 0.911, 3.327], [9.882, 0.94, 10.739], [6.951, 7.336, 9.24], [5.418, 5.344, 4.127], [4.93, 10.093, 8.704], [6.139, 8.481, 3.777], [8.967, 2.624, 8.251], [2.548, 4.77, 4.468], [1.476, 0.952, 9.426], [5.144, 8.992, 0.434], [7.956, 9.361, 0.93], [5.944, 4.669, 7.021], [1.335, 6.574, 9.957], [9.109, 7.58, 3.172], [0.551, 4.787, 2.363], [6.843, 0.895, 10.573], [8.398, 9.936, 5.42], [6.153, 2.062, 7.822], [7.755, 6.983, 5.858], [6.169, 0.344, 2.457], [6.421, 6.41, 1.453], [0.82, 3.551, 7.225], [8.687, 2.911, 1.458], [6.603, 3.797, 10.143], [0.556, 9.454, 4.694], [10.762, 0.544, 7.149], [10.482, 8.129, 7.357], [10.082, 8.728, 10.117], [3.991, 1.373, 0.366], [1.401, 2.085, 1.356]], "Zn": [[4.945, 5.259, 2.102], [1.356, 4.838, 6.015], [0.375, 5.445, 0.486], [9.587, 8.836, 4.451], [5.247, 3.702, 8.589], [9.529, 9.915, 7.133], [5.634, 2.431, 0.483], [5.274, 3.334, 3.878], [1.888, 0.335, 7.599], [0.877, 0.141, 0.424], [3.928, 10.399, 10.378], [4.233, 0.802, 2.261], [10.779, 2.253, 6.098], [10.293, 1.272, 8.899], [2.845, 0.98, 4.778], [1.661, 9.235, 3.004], [2.116, 6.241, 3.194], [10.303, 4.112, 8.477], [7.503, 2.166, 9.337], [10.445, 2.713, 0.739], [6.268, 9.167, 1.988], [10.728, 0.401, 3.643], [4.093, 8.391, 8.14], [10.134, 5.844, 3.428], [4.956, 0.654, 7.251], [6.682, 6.304, 7.584], [5.626, 7.071, 10.652], [2.747, 5.636, 8.865], [9.552, 6.498, 6.431], [4.382, 9.098, 4.421]]}}, "structure_relaxed_by_dft": {"cubic_cell_side_angstrom": 10.774, "positions_angstrom": {"In": [[4.154, 5.952, 5.62], [1.86, 3.231, 3.078], [7.655, 4.742, 0.966], [6.777, 8.819, 6.369], [9.814, 8.303, 1.346], [8.46, 3.014, 3.569], [7.095, 6.625, 3.733], [1.003, 8.487, 9.045], [2.335, 2.621, 10.254], [6.739, 9.64, 9.785], [2.795, 7.495, 0.523], [1.445, 7.913, 5.964], [8.234, 0.633, 1.275], [7.485, 3.228, 6.617], [8.984, 7.092, 9.329], [6.948, 0.32, 4.341]], "O": [[0.966, 1.8, 4.402], [9.235, 3.373, 5.452], [5.462, 10.321, 5.632], [9.275, 6.139, 0.43], [3.038, 7.598, 4.55], [6.737, 2.401, 4.75], [0.187, 6.268, 5.14], [0.449, 3.807, 10.145], [7.827, 9.602, 8.03], [3.228, 1.18, 6.562], [3.222, 5.816, 1.623], [3.535, 3.967, 9.34], [5.93, 3.573, 1.973], [3.976, 7.004, 9.546], [3.2, 10.292, 3.371], [1.144, 7.568, 2.027], [2.187, 9.407, 10.641], [8.302, 5.026, 3.132], [5.162, 7.506, 6.729], [0.064, 10.092, 2.04], [3.711, 2.267, 3.465], [2.308, 9.095, 7.542], [2.507, 6.168, 6.96], [8.969, 5.508, 8.003], [8.81, 0.905, 3.326], [9.839, 0.929, 10.694], [6.923, 7.318, 9.201], [5.4, 5.325, 4.09], [4.919, 10.049, 8.664], [6.125, 8.468, 3.781], [8.945, 2.594, 8.185], [2.566, 4.743, 4.451], [1.483, 0.94, 9.385], [5.048, 8.929, 0.448], [7.895, 9.303, 0.914], [5.861, 4.664, 6.94], [1.315, 6.568, 9.916], [9.064, 7.547, 3.149], [0.534, 4.734, 2.354], [6.809, 0.889, 10.522], [8.362, 9.894, 5.402], [6.14, 2.074, 7.796], [7.73, 6.955, 5.823], [6.151, 0.346, 2.43], [6.392, 6.398, 1.462], [0.838, 3.54, 7.231], [8.642, 2.891, 1.447], [6.616, 3.811, 10.071], [0.565, 9.416, 4.699], [10.732, 0.529, 7.101], [10.431, 8.062, 7.338], [10.026, 8.716, 10.075], [3.975, 1.382, 0.343], [1.402, 2.062, 1.354]], "Zn": [[4.905, 5.235, 2.087], [1.359, 4.796, 5.983], [0.385, 5.435, 0.496], [9.555, 8.774, 4.454], [5.221, 3.703, 8.55], [9.492, 9.871, 7.103], [5.619, 2.43, 0.45], [5.27, 3.314, 3.858], [1.899, 0.34, 7.555], [0.877, 0.135, 0.448], [3.886, 10.372, 10.316], [4.221, 0.802, 2.231], [10.734, 2.254, 6.085], [10.277, 1.259, 8.861], [2.845, 0.974, 4.754], [1.647, 9.196, 2.995], [2.108, 6.232, 3.205], [10.247, 4.099, 8.46], [7.503, 2.146, 9.301], [10.401, 2.701, 0.751], [6.205, 9.114, 1.977], [10.681, 0.393, 3.671], [4.076, 8.349, 8.103], [10.091, 5.811, 3.414], [4.948, 0.669, 7.222], [6.667, 6.261, 7.556], [5.599, 7.01, 10.599], [2.703, 5.603, 8.826], [9.512, 6.426, 6.388], [4.357, 9.059, 4.424]]}}, "run_times": ["melt and quench on the learned potential PET-MAD-S 1.6 (with VASP's single points, to correct its pressure), 5 runs (100 atoms): 3,529 to 10,656 s each on 16 vCPUs (AMD EPYC, Intel Xeon).", "r²SCAN+rVV10 relaxation in VASP, 6 runs (98 to 100 atoms): 1,666 to 3,932 s each on 16 vCPUs (AMD EPYC, Intel Xeon).", "r²SCAN response to a field in VASP, 4 runs (98 to 100 atoms): 3,436 to 4,411 s each on 16 vCPUs (AMD EPYC).", "r²SCAN+rVV10 force constants in VASP, 4 runs (98 to 100 atoms): 1,579 to 2,323 s each on 16 vCPUs (AMD EPYC, Intel Xeon).", "r²SCAN+rVV10 elastic constants in VASP, 5 runs (100 atoms): 2,530 to 5,155 s each on 16 vCPUs (AMD EPYC, Intel Xeon).", "HSE06 levels in VASP, 4 runs (98 to 100 atoms): 265 to 526 s each on 16 vCPUs (AMD EPYC).", "r²SCAN optical spectrum in VASP, 4 runs (98 to 100 atoms): 1,393 to 1,602 s each on 16 vCPUs (AMD EPYC, Intel Xeon).", "melt and quench on the learned potential PET-MAD-S 1.6 (98 atoms): 2,513 s on 16 vCPUs (AMD EPYC).", "r²SCAN+rVV10 elastic constants in VASP, with no result: 4,042 s on 16 vCPUs (Intel Xeon)."]}